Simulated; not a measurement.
{"formula": "K3Rh(C2O4)2Cl2·4H2O", "space_group": "C2/m", "property": "band gap", "method": {"name": "HSE06, without phonons or spin–orbit coupling, but for the values that name the coupling", "program": "dft"}, "notes": ["If this gap lies between the filled and the empty d levels of Rh, excitations within that shell can absorb light far below it.", "Coordinates of k are in the reciprocal axes of the conventional cell."], "values": {"band_gap_eV": 3.92, "gap_type": "direct", "valence_top_at": "zone-boundary point k = (0, 0, 0.5)", "conduction_bottom_at": "zone-boundary point k = (0, 0, 0.5)", "least_direct_gap_eV": 3.92, "band_gap_with_spin_orbit_eV": 3.88}, "structure": {"cell": {"a": 11.627, "b": 11.736, "c": 6.251, "beta": 116.91}, "sites": [["K", "2a", 0, 0, 0], ["K", "4h", 0, 0.2673, 0.5], ["Rh", "2b", 0, 0.5, 0], ["H", "8j", 0.131, 0.2454, 0.0864], ["H", "8j", 0.2127, 0.1586, 0.0316], ["C", "8j", 0.2307, 0.434, 0.392], ["O", "8j", 0.1281, 0.1934, 0.9629], ["O", "8j", 0.1234, 0.387, 0.2414], ["O", "8j", 0.1735, 0.1182, 0.4692], ["Cl", "4i", 0.364, 0, 0.1868]], "relaxed_in": "r²SCAN", "starting_structure": "a calculated one from the Materials Project"}, "ground_state": {"method": "r²SCAN", "program": "dft", "energy_above_hull_meV_per_atom": 53, "band_gap_eV": 2.46, "magnetic_order": "none"}, "notes_on_the_results": {"notes": ["The conduction bands are as low at a point near k = (0.54, 0, −0.49), to within 0.01 eV.", "The gap with spin–orbit coupling is HSE06's, less the 0.04 eV that the coupling takes from the gap in r²SCAN on this structure."], "on_the_method": {"known_error": "In our tests on 13 compounds of Ru, Rh or Os without moments, to which it gave under 2.3 eV, HSE06's gap was always wider than the measured one, by 0.35 eV on average."}}, "run_times": {"this_property": ["HSE06 single point with band energies (30 atoms, 24 k-points, bands at 4 k-points): 32 s on 16 vCPUs (AMD EPYC).", "r²SCAN+SOC single point with band energies (30 atoms, 24 k-points, with a search for the band edges over many further k-points): 27 s on 16 vCPUs (AMD EPYC).", "Together these used 16 vCPU-minutes.", "Of these, the runs added for a study of the band edges with spin–orbit coupling (methods run: r²SCAN+SOC) used 7.2 vCPU-minutes.", "A calculation may also rest on runs that weren't added for it."]}}